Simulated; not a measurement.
{"formula": "Zn2TeSe", "space_group": "I-42d", "property": "lattice thermal conductivity", "of": {"temperature_K": 300}, "method": {"name": "the phonons' Boltzmann equation with three-phonon, four-phonon and isotope scattering, and wave-like tunnelling between branches, on forces from r²SCAN+rVV10", "program": "The DFT code, phono3py 4.13 and FourPhonon 1.3, with our own scripts for the force constants", "known_error": "In our test of r²SCAN near 300 K on 44 crystals that are bonded in three dimensions, it lay typically 13% above single crystals' measured values and 50% above polycrystals', and one in ten was off by a factor of 2."}, "notes": ["Te and Se are ordered here on sites with like surroundings, over which a real sample may mix them at random. The conductivity is the ordered model's. Scattering by disorder is left out, so the disordered alloy's may be several times lower, above all where it mixes unlike masses.", "The conductivity is a mean over directions, for the perfect lattice as it is at 0 K, whether or not that survives to this temperature.", "The force constants were fitted to the forces in 140 randomly displaced supercells, with Born charges found by perturbation theory with r²SCAN.", "The strongest bonds set the cubic forces' share, which says little of a loosely held atom.", "The carriers' medians are weighted by the heat that each mode carries, and that of the free path needn't be the product of the other two. These medians follow whichever modes still carry the heat, so more scattering can raise them.", "Branches are counted from the lowest at each wavevector.", "The phonons' mesh has 1,210 wavevectors, and a listed mode's share of the heat is that of all its equivalent wavevectors together. The modes nearest Γ also stand for the longer waves that the mesh misses, so their shares, and those of the lowest frequencies, depend on the mesh.", "Tunnelling between branches is in the conductivity, and is left out of the shares of the heat and of the medians. Tunnelling isn't calculated again for any figure in grains, with one isotope or without four-phonon scattering.", "The grains' walls are taken to scatter every phonon.", "Wavevectors q are in the reciprocal axes of the conventional cell.", "The values leave out spin–orbit coupling.", "The remaining notes are on the crystal's structure and ground state.", "The gap in r²SCAN+rVV10 is typically 20 to 30% too narrow, by our tests.", "With spin–orbit coupling a gap in r²SCAN+rVV10 is usually too narrow, so it needn't be nearer the real one than the gap without."], "caution": "The crystal's structure or ground state is in some doubt; see the notes after the results.", "values": {"conductivity_W_per_m_K": 12, "conductivity_by_axis_W_per_m_K": {"a": 12, "b": 12, "c": 12}, "isotopically_pure_conductivity_W_per_m_K": 12, "conductivity_in_100_nm_grains_W_per_m_K": 5.3, "lattice_thermal_diffusivity_mm2_per_s": 7.4, "isochoric_heat_capacity_MJ_per_m3_K": 1.57, "heat_carriers": {"median_free_path_nm": 120, "median_speed_km_per_s": 2.1, "median_lifetime_ps": 57, "percent_of_heat_capacity_that_carries_half_the_heat": 1.2}, "frequency_below_which_heat_is_carried_cm-1": {"50%": 41, "90%": 92}, "percent_of_heat_by_frequency_cm-1": {"0 to 20": 20, "20 to 40": 29, "40 to 60": 28, "60 to 80": 9, "80 to 100": 6, "100 to 120": 4, "over 120": 4}, "percent_of_heat_by_branch": {"1": 29, "2": 24, "3": 22, "4": 2, "5": 2, "6": 3, "7 to 24": 17}, "modes_that_carry_the_most_heat": [{"branch": 3, "at": "q = (1/11, 0, 0)", "equivalent_wavevectors": 4, "frequency_cm-1": 20, "speed_km_per_s": 3.8, "lifetime_ps": 250, "percent_of_heat": 3.9}, {"branch": 3, "at": "q = (1/11, 0, 1/5)", "equivalent_wavevectors": 8, "frequency_cm-1": 32, "speed_km_per_s": 4.1, "lifetime_ps": 100, "percent_of_heat": 3.3}, {"branch": 1, "at": "q = (1/11, 0, 0)", "equivalent_wavevectors": 4, "frequency_cm-1": 13, "speed_km_per_s": 2.4, "lifetime_ps": 500, "percent_of_heat": 3.1}, {"branch": 1, "at": "q = (1/11, 0, 1/5)", "equivalent_wavevectors": 8, "frequency_cm-1": 13, "speed_km_per_s": 1.7, "lifetime_ps": 450, "percent_of_heat": 2.5}, {"branch": 2, "at": "q = (1/11, 0, 0)", "equivalent_wavevectors": 4, "frequency_cm-1": 13, "speed_km_per_s": 2.5, "lifetime_ps": 370, "percent_of_heat": 2.4}, {"branch": 3, "at": "q = (1/11, 1/11, 1/5)", "equivalent_wavevectors": 8, "frequency_cm-1": 41, "speed_km_per_s": 4.3, "lifetime_ps": 63, "percent_of_heat": 1.9}, {"branch": 3, "at": "q = (0, 0, 1/5)", "equivalent_wavevectors": 2, "frequency_cm-1": 22, "speed_km_per_s": 3.8, "lifetime_ps": 210, "percent_of_heat": 1.9}, {"branch": 2, "at": "q = (1/11, 1/11, 1/5)", "equivalent_wavevectors": 8, "frequency_cm-1": 18, "speed_km_per_s": 2.0, "lifetime_ps": 250, "percent_of_heat": 1.6}], "heat_capacity_weighted_anharmonic_linewidth_percent_of_frequency": 0.95, "cubic_forces_at_classical_thermal_displacements_percent_of_harmonic": 21, "four_phonon_percent_of_heat_carrying_phonons_scattering": 15, "tunnelling_percent_of_conductivity": 2}, "structure": {"cell": {"a": 5.861, "c": 11.712}, "sites": [["Zn", "8d", 0.274, 0.25, 0.125], ["Te", "4a", 0, 0, 0], ["Se", "4b", 0, 0, 0.5]], "relaxed_in": "r²SCAN+rVV10", "starting_structure": "a calculated one from the Alexandria database"}, "ground_state": {"method": "r²SCAN+rVV10", "program": "dft", "energy_above_hull_meV_per_atom": 14, "magnetic_order": "none"}, "notes_on_the_results": {"notes": ["The conductivity would be 19% higher without four-phonon scattering, and 1% lower in the relaxation-time approximation.", "Our own correction for the longest sound waves, which phono3py's mesh samples poorly, gives 11% of the conductivity.", "A separate calculation of its harmonic spectrum, by frozen waves, found no imaginary mode at its own wavevectors.", "The remaining notes are on the crystal's structure and ground state.", "Learned potentials relaxed some other structures of this formula and put them higher, and DFT didn't calculate them, so one may still be lower."]}, "run_times": {"this_property": ["Drawing of randomly displaced supercells: 1 s on 4 vCPUs (AMD EPYC).", "r²SCAN+rVV10 single point, 116 runs: from 7 s (32 atoms, 12 k-points) to 20 s (40 atoms, 12 k-points) on 16 vCPUs (AMD EPYC), summing to 24 min.", "r²SCAN+rVV10 single point, 28 runs (24 atoms): from 10 s (9 k-points) to 24 s (12 k-points) on 4 vCPUs, summing to 8.4 min.", "r²SCAN DFPT permittivity and Born charges with their ground state (8 atoms, 75 k-points, 7×7×7 k-mesh for the density and further k-points of its own for the field's response): 4.2 min on 4 vCPUs (Intel Xeon).", "phono3py and FourPhonon, phonon Boltzmann transport with three-phonon scattering and randomly sampled four-phonon processes, after a fit of force constants to given forces (8 atoms, 1,210 three-phonon q-points): 4.5 min on 16 vCPUs (Intel Xeon).", "Together these used 8.5 vCPU-hours."]}}